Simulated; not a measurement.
{"formula": "La5Pb3Se", "space_group": "P6_3/mcm", "property": "orbital make-up of the electronic states", "method": {"name": "r²SCAN, with Löwdin's projections of the states", "program": "our DFT code", "known_error": "In our tests on 61 crystals, our DFT code and VASP agreed within 0.05 eV on a centre and 1 point on a share nine times in ten, but another choice of orbitals often changes a share by 10 to 60% of itself, and typically moves a centre by 0.1 eV, or by 0.3 for an early metal's d and 0.7 for a metal's p."}, "notes": ["Our DFT code projects the states on free atoms' orbitals, made orthogonal by Löwdin's method, and our own script averages over energy, so counts and shares are approximate.", "A shell's centre is the mean energy of the middle 80% of its filled states, over all its element's atoms, and its marks are the means around their 10% and 90% points. Its count includes its share of the bonds, so a formally empty shell has one too.", "Energies are from the Fermi level, and states are counted down to −12 eV, or −17 for La 5d, Pb 6s, Pb 6p and Se 4p. A shell may have gaps between its marks, so its centre is a mean and needn't be a level. Weight in a distant band can pull a mark far out, and the centre too.", "Densities of states are of both spins, and are converged to about 5%, except beside narrow peaks and in dips. Those at the Fermi level are averaged over about 0.1 eV, so beside a steep edge they take in its tail.", "The rest of the states lies in shells that aren't named, such as most elements' outer s, or in no orbital, as between the atoms. Most metals' empty p shells aren't projected on, so their neighbours' counts and shares take in part of that weight.", "The d shell of La is wide enough to take in part of the neighbours' states, so its weight in the filled states and at the Fermi level can be too high.", "The f shell of La is empty in the free atom, so its count is mixed in from other states, and its weight in the filled states and at the Fermi level depends much on the projection.", "These states are calculated without spin–orbit coupling, which would split Pb 6p and Se 4p."], "caution": "The crystal's structure or ground state is in some doubt; see the notes after the results.", "values": {"filled_shells": {"La 5d": {"electrons_per_atom": 2.0, "centre_eV": -1.92, "lower_mark_eV": null, "upper_mark_eV": -0.4}, "La 4f": {"electrons_per_atom": 0.1, "centre_eV": -1.42, "lower_mark_eV": -4.3, "upper_mark_eV": -0.4}, "Pb 6s": {"electrons_per_atom": 1.5, "centre_eV": -8.3, "lower_mark_eV": -8.6, "upper_mark_eV": -7.7}, "Pb 6p": {"electrons_per_atom": 3.0, "centre_eV": -1.48, "lower_mark_eV": -2.4, "upper_mark_eV": -0.7}, "Se 4p": {"electrons_per_atom": 4.4, "centre_eV": -4.12, "lower_mark_eV": -4.7, "upper_mark_eV": -2.7}}, "states_at_the_fermi_level_per_eV_per_atom": 0.47, "mean_states_per_eV_per_atom_in_ranges_from_the_fermi_level": {"−1.5 to 0 eV": 0.79, "−0.3 to 0 eV": 0.36, "0 to 0.3 eV": 0.76, "0 to 1.5 eV": 1.05}, "shares_at_the_fermi_level_percent": {"La 5d": 83, "Pb 6p": 6, "La 4f": 6, "Se 4p": 1, "the rest": 4}, "states_at_the_fermi_level_per_eV_per_atom_of_its_element": {"La 5d": 0.7, "La 4f": 0.049, "Pb 6s": 0.004, "Pb 6p": 0.082, "Se 4p": 0.027}}, "structure": {"cell": {"a": 9.716, "c": 7.237}, "sites": [["La", "4d", "1/3", "2/3", 0], ["La", "6g", 0.2504, 0, 0.25], ["Pb", "6g", 0.6059, 0, 0.25], ["Se", "2b", 0, 0, 0]], "relaxed_in": "r²SCAN", "starting_structure": "a calculated one from the Materials Project"}, "ground_state": {"method": "r²SCAN", "program": "our DFT code", "energy_above_hull_meV_per_atom": 0, "magnetic_order": "ferromagnetic"}, "notes_on_the_results": {"notes": ["Part of La 5d lies far down, among the s bands, which pull its lower mark down to −6.7 eV, so that isn't given as a value.", "Within 1.5 eV of the Fermi level the density of states, per eV and atom and averaged over about 0.1 eV, is highest (3.36) at the upper end of that range. Within 1.5 eV of the Fermi level it is lowest (0.24) at −0.35 eV.", "The remaining notes are on the crystal's structure and ground state.", "DFT often gives a metal weak moments that the real one lacks, so this one's may not be real."]}, "run_times": {"this_property": ["Our DFT code, r²SCAN single point with density of states (18 atoms, 5×5×5 k-mesh, 576-point k-mesh for the density of states, spin-polarised): 1.9 min on 16 vCPUs (AMD EPYC)."]}}